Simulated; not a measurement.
{"formula": "Mn2InCr3Se8", "space_group": "R-3m", "property": "surface energy and band edges", "of": {"face": "(0 1 -1 5)", "terminations": ["Mn, with 2 Se at 1.42 Å beneath it as cut", "Se, with Se at 0.09 Å, Mn at 0.30 Å, InCr2 at 0.73 Å and Se at 1.37 Å beneath it as cut"]}, "method": {"name": "r²SCAN on a slab, with HSE06 for the band edges that are marked so", "program": "dft", "known_error": "We haven't tested such a face's values against measurement."}, "notes": ["Those differ slightly, which adds to the error of any difference between the runs, and can by itself fail a check.", "The slab was started in the crystal's magnetic order, and no other was tried at the face.", "The surface stress is rough: in our test on one face of a metal, it went from 0.8 to 1.9 N/m with the mesh and the thickness.", "The moments are sizes, for each element's outermost atoms, however deep those lie. Each is within a sphere whose radius is about 0.4 of its atom's shortest bond, so a change in that bond at the face changes the value by that alone.", "The cut isn't flat, but goes round some atoms.", "The slab's two sides differ, so its energy and stress are their means, and any pair of numbers is in the order of the terminations.", "The slab's atoms weren't shaken in DFT, so any distortion that orders the orbitals at the face may have been missed. In our tests with a U on six faces whose ions have a choice of orbitals, shaking lowered two surface energies, by 12 and 23%.", "The slab is bare and stoichiometric. A learned potential (PET-OMat) chose its cut and starting positions, from which r²SCAN relaxed it, with its middle held. A reconstruction may have been missed.", "The remaining notes are on the crystal's structure and ground state.", "r²SCAN can choose the wrong magnetic order, or give one to a crystal that really has none."], "caution": "Some of these results are doubtful; see the notes after them.", "values": {"mean_surface_energy_J_per_m2": 0.57, "ionisation_energy_eV": null, "electron_affinity_eV": null, "mean_tensile_surface_stress_averaged_over_directions_N_per_m": 0.8, "outer_atoms_move_out_from_slab_middle_A": [{"Mn": -1.89}, {"Se": 0.16}], "moment_within_spheres_of_topmost_atoms_μB": [{"Mn": 4.14, "Cr": 3.02}, {"Mn": 4.21, "Cr": 3.01}], "their_moment_within_spheres_in_the_crystal_μB": [{"Mn": 4.25, "Cr": 3.05}, {"Mn": 4.25, "Cr": 3.05}]}, "structure": {"cell": {"a": 7.613, "c": 18.903}, "sites": [["Mn", "6c", 0, 0, 0.3738], ["In", "3a", 0, 0, 0], ["Cr", "9d", 0.5, 0, 0.5], ["Se", "6c", 0, 0, 0.239], ["Se", "18h", 0.1578, 0.8422, 0.0922]], "relaxed_in": "r²SCAN", "starting_structure": "a calculated one, made by putting other elements into a structure from the Materials Project or the Crystallography Open Database and relaxing it with the learned potential PET-OMat", "slab": {"atoms": 84, "thickness_A": 19.7, "surface_cell": {"a": 7.61, "b": 13.23, "gamma": 73.3}}}, "ground_state": {"method": "r²SCAN", "program": "dft", "energy_above_hull_meV_per_atom": 19, "magnetic_order": "ferromagnetic"}, "notes_on_the_results": {"notes": ["Once relaxed, the slab seems to have an electric field inside, which tilts its levels from one face to the other. So its levels are unreliable, and aren't given as values.", "Relaxing forms new Mn–Se bonds of 2.67 Å in place of severed ones.", "It moves Mn atoms by up to 2.0 Å, so the values are of a face that has rearranged, and may no longer end as it was cut.", "The slab has no gap. That may be because its faces have states of their own or charge passes between them, but also because its d or f electrons have filled other orbitals than in the crystal, so all its values are doubtful.", "The cut breaks 4.1 In–Se (2.71 Å), 4.1 Mn–Se (2.51 to 2.55 Å) and 3.1 Cr–Se (2.56 to 2.59 Å) bonds per nm², for the two new faces together.", "The remaining notes are on the crystal's structure and ground state.", "The gap depends on the magnetic order: on the k-points of the final runs in r²SCAN, an order with opposed spins at +2.7 meV per Mn or Cr atom has a gap about 0.5 eV wider than the given order's.", "Without a U, the gap in r²SCAN of a compound with moments on an open d shell can be several times too narrow."]}, "run_times": {"this_property": ["The learned potential PET-OMat, first guess at the structure, which DFT may not use (14 atoms): 11 s on 4 vCPUs (AMD EPYC).", "The learned potential PET-OMat, screening and relaxations of candidate slabs, 4 runs (at most 96 atoms): from 68 s (1 face) to 5.7 min (13 faces) on 16 vCPUs, summing to 10 min.", "r²SCAN relaxation in a fixed cell, 6 runs (spin-polarised, cell with vacuum): from 95 s (56 atoms, 6 k-points, 9 steps) to 8.9 min (84 atoms, 15 k-points, 5 steps) on 16 vCPUs, summing to 32 min.", "r²SCAN relaxation in a fixed cell, 2 runs (56 atoms, spin-polarised, cell with vacuum): 10 s (15 k-points, 5 steps) and 10 s (9 k-points, 6 steps) on one H100 GPU.", "r²SCAN single point, 3 runs (spin-polarised): from 8 s (14 atoms, 768 k-points) to 15 s (56 atoms, 64 k-points, cell with vacuum) on one H100 GPU, summing to 33 s.", "r²SCAN single point, 16 runs (spin-polarised): from 24 s (14 atoms, 176 k-points) to 24 min (84 atoms, 64 k-points, cell with vacuum) on 16 vCPUs, summing to 86 min.", "r²SCAN single point, 2 runs (14 atoms, spin-polarised): 93 s (128 k-points) and 1.8 min (112 k-points) on 4 vCPUs (Intel Xeon).", "HSE06 single point with band energies (14 atoms, 3×3×3 k-mesh, bands at 5 k-points, spin-polarised): 50 s on 16 vCPUs (AMD EPYC).", "PBEsol+U single point, 6 runs (14 atoms, 2×2×2 k-mesh, spin-polarised): 6 to 21 s each on 4 vCPUs, summing to 67 s.", "PBEsol+U search for the lowest filling of the orbitals (14 atoms, 2×2×2 k-mesh, spin-polarised, light settings): 4.4 min on 4 vCPUs (Intel Xeon 6975P-C).", "HSE06 single point with band energies (14 atoms, 3×3×3 k-mesh, bands at 5 k-points, spin-polarised): 2.7 min on 16 vCPUs (AMD EPYC).", "r²SCAN single point with band energies, 2 runs (14 atoms, bands at 1 k-point, spin-polarised): 20 s (3×3×3 k-mesh) and 43 s (4×4×4 k-mesh) on 4 vCPUs (Intel Xeon).", "r²SCAN single point with band energies (112 atoms, 8 k-points, bands at 10 k-points, spin-polarised, cell with vacuum): 16 min on 16 vCPUs (Intel Xeon).", "HSE06 single point, 2 runs (spin-polarised, cell with vacuum): 17 min (56 atoms, 6 k-points) and 19 min (70 atoms, 3 k-points) on 16 vCPUs.", "HSE06 single point (56 atoms, 9 k-points, spin-polarised, cell with vacuum): 16 min on 32 vCPUs (Intel Xeon).", "Together these used 58 vCPU-hours and 53 s of an H100.", "These runs were for 5 cuts of its faces together."]}}